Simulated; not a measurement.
{"formula": "ZrSiS", "space_group": "P4/nmm", "property": "sound speeds, the Debye temperature, and rough estimates of the thermal conductivity", "method": {"name": "Christoffel's equation for sound, starting from the crystal as relaxed in revPBE", "program": "dft", "run_in": "revPBE", "by_quantity": ["Debye temperature, longitudinal speed of sound, transverse speed of sound: revPBE, from the elastic constants"], "in_general": "The elastic constants, from strained cells in the ground state's own method, give the speeds and the Debye temperature. Cahill's model gives the conductivity of a glass, and Slack's formula a rough one for the crystal, with no scattering calculated and the anharmonicity guessed from Poisson's ratio. In our test on 51 measured crystals, with r²SCAN's elastic constants, Slack's was typically off by a factor of 2.6, either way. The ground state's own program gives the stresses. Our own scripts fit the elastic constants to them, and apply the published formulas."}, "values": {"longitudinal_sound_speed_of_a_polycrystal_in_km/s": 6.93, "shear_sound_speed_of_a_polycrystal_in_km/s": 4.17, "Debye_mean_of_the_sound_speeds_in_km/s": 4.58, "highest_sound_speed_in_any_direction_in_km/s": 7.57, "lowest_sound_speed_in_any_direction_in_km/s": 3.63, "acoustic_impedance_of_a_polycrystal_in_MRayl": 33.4, "Debye_temperature_from_the_elastic_constants_in_K": 526, "least_lattice_thermal_conductivity_at_300_K_by_Cahill's_model_in_W/(m_K)": 1.06, "lattice_thermal_conductivity_at_300_K_by_Slack's_formula_in_W/(m_K)": null}, "structure": {"origin_choice": 2, "cell": {"a": 3.568, "c": 8.192}, "sites": [["Zr", "2c", 0.25, 0.25, 0.2681], ["Si", "2a", 0.75, 0.25, 0], ["S", "2c", 0.25, 0.25, 0.623]], "relaxed_in": "revPBE", "starting_structure": "a measured one from the Crystallography Open Database"}, "notes_on_the_results": {"notes": ["Sound, from the elastic constants by the DFT code's revPBE: in a polycrystal 6.93 km/s lengthwise and 4.17 in shear, from a bulk modulus of 120 GPa, a shear modulus of 83.8 GPa and a density of 4.82 g/cm³. Its acoustic impedance is 33.4 MRayl.", "The three waves' speeds in km/s are 7.16, 4.97 and 4.12 along a; 5.88, 4.12 and 4.12 along c. Over all directions they range from 3.63 to 7.57.", "Debye temperature: 526 K, from a mean speed of 4.58 km/s, which is over the single crystal's directions and weights the slowest waves most.", "Cahill's model gives 1.06 W/(m K) at 300 K for the conductivity that its lattice would have as a glass, which is roughly the least that it could have.", "In revPBE it is a metal, whose electrons carry and scatter heat, so Slack's estimate is left out."]}, "run_times": {"this_calculation": ["revPBE relaxation in a fixed cell for the elastic constants, 4 runs (6 atoms, 3,249 k-points): from 17 s to 28 s (both of those: 5 steps) on 16 vCPUs, summing to 96 s."]}}